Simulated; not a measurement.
{"fragment": "SiHF2", "formula": "SiHF2", "face": "PtSi(011)", "about": "Part of a network of reactions for the thermal atomic layer deposition of PtSi on itself. The slab was cut from the crystal at rev-vdW-DF2's lattice (a = 5.657, b = 3.626, c = 5.967 Å), and is 8.2 Å thick, with its lowest 50% of atoms held and Si outermost. In rev-vdW-DF2 it had the lowest surface energy of 37 endings of 9 low-index faces that aren't polar, each in its smallest cell, at chemical potentials midway between those of the film's equilibria with its two neighbouring solids. In rev-vdW-DF2's tests of this slab with Cl, CO and an adatom, a finer k-mesh than the energies' moved an energy of adsorption by up to 0.02 eV (1.4%), and more held layers by 0.11 eV (9.7%), where the percentages are of those energies' mean size.", "method": "Plane-wave PAW DFT. rev-vdW-DF2 made the structures and vibrations, from starts that learned potentials proposed, and r²SCAN+rVV10, optB88-vdW and RPBE are single points on those structures. optB88-vdW is close kin to rev-vdW-DF2, so their agreement shows little, and RPBE has no dispersion, so it binds large fragments too weakly. A star marks what is adsorbed. Each fragment is alone in its cell on a clean face, where a film that grows is crowded and rough. Energies are electronic, with no zero-point energy unless they say so. The slab is Pt48Si48, with its lowest 48 atoms held, in a cell of 1.58 nm² by 25 Å, with a dipole correction. Its k-mesh is 2×2 shifted for structures and 2×2 shifted for energies, which are extrapolated from a Gaussian smearing of 0.2 eV. Each energy had a search for lower electronic states. rev-vdW-DF2's also tested for a magnet, and the other methods have spin only where it found one. Free molecules and solids were relaxed in rev-vdW-DF2 too, in cells and meshes of their own, and each method has one cutoff for them and the slab. Atoms count as bonded within 1.22 times the sum of their covalent radii plus 0.1 Å, and hollows of different stacking aren't told apart. Wavenumbers are with the slab held still, so by the reduced mass the stretch of a bond to one of its atoms is too low, by up to about half where that atom is much the lighter.", "search": "The learned potential PET-MAD relaxed 48 starts, which were made by docking it at random sites. It then tried 32 changes to the lowest. Another learned potential relaxed 96 more starts. DFT relaxed 5 of the proposed structures.", "known_errors": ["Against 9 binding energies of H, O and small molecules on Ru, Rh and Ir, derived from measurements, the mean absolute error was 0.33 eV (29% of the mean size) in rev-vdW-DF2, 0.49 (43%) in r²SCAN+rVV10, 0.33 (29%) in optB88-vdW and 0.29 (25%) in RPBE. In rev-vdW-DF2, all of them were too strong. RPBE's error is mostly that of NH₃ and two alkanes, which it binds too weakly or not at all. In rev-vdW-DF2, 7 differences between them of over 0.2 eV (0.61 on average) were 25% off, and 100% had the right sign. So rev-vdW-DF2 missed our pass mark (0.2 eV and 25%, with differences under 50% off and 85% right in sign). Trends between faces are barely tested. No measured case had a halogen, a precursor or a large ligand, or was on Mo or a compound.", "A random 75 early fragments were searched again, about three times as hard and from another seed. In rev-vdW-DF2 that found a state over 0.1 eV lower (3% of a mean formation energy) in 6 of them, by at most 0.8 eV. The larger ones among them had had about 50 to 65 starts on PET-MAD, where later ones have 112."], "first_starts_that_became_something_else_on_PET-MAD": {"SiHF* + F*": 3, "SiF2* + H*": 3}, "formation_energy_eV": {"reaction": "2 HF(g) + SiH4(g) → SiHF2* + 2.5 H2(g)", "rev-vdW-DF2": -3.29, "r²SCAN+rVV10": -3.58, "optB88-vdW": -3.43, "RPBE": -2.72, "range": "0.86 eV, 26% of their mean size (0.29 eV without RPBE)", "signs": "agree"}, "in_rev-vdW-DF2": {"bonded": "Si to 1 Si", "bonds_to_the_slab_Å": {"Si2–Si(s)": [2.34]}, "own_bonds_Å": {"F1–Si2": 1.6, "Si2–H3": 1.49, "Si2–F4": 1.6}, "bader_charge_e": -0.02, "bader_charges_e": {"F1": -0.86, "Si2": 2.33, "H3": -0.64, "F4": -0.85}, "work_function_eV": {"clean": 5.07, "with_it": 5.19}, "largest_move_of_a_slab_atom_Å": 0.07, "wavenumbers_cm-1": "26 31 40 152 155 311 334 766 773 808 886 2164", "structure_Å": "F1 0.00 0.00 2.29; Si2 -1.30 0.94 2.17; H3 -0.99 2.22 2.86; F4 -2.48 0.21 2.98; Si(s) -1.92 1.19 -0.07"}, "run_times": ["a search for a fragment's poses with the learned potential PET-MAD (100 atoms): 278 s on 16 vCPUs (AMD EPYC).", "relaxations with a learned potential, and not DFT (100 atoms): 14 s on one shared H100.", "rev-vdW-DF2 relaxation of a slab, 6 runs (96 to 100 atoms): 43 to 379 s each on 16 vCPUs (AMD EPYC, Intel Xeon).", "rev-vdW-DF2 single point on a slab, with a search for lower electronic states, 3 runs (96 to 100 atoms): 25 to 295 s each on 16 vCPUs (AMD EPYC).", "r²SCAN+rVV10 single point on a slab, with a search for lower electronic states, 2 runs (96 to 100 atoms): 137 to 184 s each on 16 vCPUs (AMD EPYC).", "optB88-vdW single point on a slab, with a search for lower electronic states, 2 runs (96 to 100 atoms): 36 to 42 s each on 16 vCPUs (AMD EPYC).", "RPBE single point on a slab, with a search for lower electronic states, 2 runs (96 to 100 atoms): 25 to 95 s each on 16 vCPUs (AMD EPYC, Intel Xeon).", "rev-vdW-DF2 force constants of an adsorbate by finite differences in the DFT code (100 atoms): 839 s on 16 vCPUs (AMD EPYC)."]}